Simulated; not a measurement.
{"series": "Ions by the loss of Cl from RuCl₄₋ₙBrₙ, in the gas", "what_changes": "the number of Cl ligands that Br replaces, n", "about": "These values are gathered from the members' own records, and the series may have further members that aren't given here. A pair of members is compared in the methods that have both. The methods disagree on it if two put it in opposite orders, each by more than any stated margin, and it's otherwise too close to tell if one is within that margin. Signs are counted likewise. A percentage is null where the mean size is within the margin. Agreement between methods doesn't show that they're right.", "quantities": [{"quantity": "the threshold at 0 K of dissociative attachment, with the electron on what is lost, in eV", "methods_and_checks": ["A threshold is the least energy that an electron has to bring for the parts at rest, with no barrier or resonance calculated, and a negative one means that the step gives out energy. Single points in PySCF, in a triple-zeta basis with diffuse functions (quadruple zeta for CCSD(T)), on ωB97X-D3(BJ) structures, with a shared spin–orbit shift and, unless the value is vertical, zero-point energy. A member may never have been made. Each ion has the lowest form that any start reached. Other isomers weren't searched for, and may lie lower. Thresholds of attachment aren't checked against measurements."], "members": [{"member": "e⁻ + RuCl4 → RuCl3 + Cl⁻", "note": "The methods disagree on the spin of RuCl4: the quintet is lower in r²SCAN-D4, by up to 0.03 eV. The relaxed RuCl4 is taken as the singlet in every method.", "ωB97M-V": -1.19, "PBE0-D3(BJ)": -1.08, "r²SCAN-D4": -0.96, "B2GP-PLYP-D3(BJ)": -0.89, "CCSD(T)": -1.13}, {"member": "e⁻ + RuCl3Br → RuCl2Br + Cl⁻", "note": "The methods disagree on the spin of RuCl3Br: the quintet is lower in r²SCAN-D4, by up to 0.02 eV. The relaxed RuCl3Br is taken as the singlet in every method.", "ωB97M-V": -1.21, "PBE0-D3(BJ)": -1.09, "r²SCAN-D4": -0.96, "B2GP-PLYP-D3(BJ)": -0.86, "CCSD(T)": -1.13}, {"member": "e⁻ + RuCl2Br2 → RuClBr2 + Cl⁻", "ωB97M-V": -1.16, "PBE0-D3(BJ)": -1.04, "r²SCAN-D4": -0.91, "B2GP-PLYP-D3(BJ)": -0.77, "CCSD(T)": -1.07}, {"member": "e⁻ + RuClBr3 → RuBr3 + Cl⁻", "ωB97M-V": -1.12, "PBE0-D3(BJ)": -1.0, "r²SCAN-D4": -0.87, "B2GP-PLYP-D3(BJ)": -0.69, "CCSD(T)": -1.02}], "agreement": {"margin": 0.05, "all methods": {"on_each_member's_sign": {"agree": 4, "disagree": 0}, "on_each_pair's_order": {"agree": 2, "disagree": 0, "too_close_to_tell": 4}}, "PBE0-D3(BJ) against ωB97M-V": {"on_each_member's_sign": {"agree": 4, "disagree": 0}, "on_each_pair's_order": {"agree": 2, "disagree": 0, "too_close_to_tell": 4}, "mean_difference": 0.117, "mean_absolute_difference_as_percent_of_the_mean_size": 10.0, "mean_absolute_difference_in_changes_between_members_as_percent_of_their_mean_size": null}, "r²SCAN-D4 against ωB97M-V": {"on_each_member's_sign": {"agree": 4, "disagree": 0}, "on_each_pair's_order": {"agree": 2, "disagree": 0, "too_close_to_tell": 4}, "mean_difference": 0.245, "mean_absolute_difference_as_percent_of_the_mean_size": 20.9, "mean_absolute_difference_in_changes_between_members_as_percent_of_their_mean_size": null}, "B2GP-PLYP-D3(BJ) against ωB97M-V": {"on_each_member's_sign": {"agree": 4, "disagree": 0}, "on_each_pair's_order": {"agree": 2, "disagree": 0, "too_close_to_tell": 4}, "mean_difference": 0.367, "mean_absolute_difference_as_percent_of_the_mean_size": 31.4, "mean_absolute_difference_in_changes_between_members_as_percent_of_their_mean_size": null}, "CCSD(T) against ωB97M-V": {"on_each_member's_sign": {"agree": 4, "disagree": 0}, "on_each_pair's_order": {"agree": 2, "disagree": 0, "too_close_to_tell": 4}, "mean_difference": 0.0825, "mean_absolute_difference_as_percent_of_the_mean_size": 7.1, "mean_absolute_difference_in_changes_between_members_as_percent_of_their_mean_size": null}}}, {"quantity": "the threshold at 0 K of dissociative ionisation, in eV", "methods_and_checks": ["A threshold is the least energy that an electron has to bring for the parts at rest, with no barrier or resonance calculated, and a negative one means that the step gives out energy. Single points in PySCF, in a triple-zeta basis with diffuse functions (quadruple zeta for CCSD(T)), on ωB97X-D3(BJ) structures, with a shared spin–orbit shift and, unless the value is vertical, zero-point energy. A member may never have been made. Each ion has the lowest form that any start reached. Other isomers weren't searched for, and may lie lower. The check that follows covers only the members that are marked as within it. On 16 measured thresholds of dissociative ionisation (of halomethanes, three hydrides and three carbonyls), ωB97M-V is off by a mean of 0.25 eV (2.1%), which passes the limit of 3% that was set beforehand, as do its trends."], "members": [{"member": "e⁻ + RuCl4 → RuCl3⁺ + Cl + 2 e⁻", "note": "The methods disagree on the spin of RuCl4: the quintet is lower in r²SCAN-D4, by up to 0.03 eV. The relaxed RuCl4 is taken as the singlet in every method.", "ωB97M-V": 12.09, "PBE0-D3(BJ)": 11.92, "r²SCAN-D4": 11.86, "B2GP-PLYP-D3(BJ)": 11.91, "CCSD(T)": 11.91}, {"member": "e⁻ + RuCl3Br → RuCl2Br⁺ + Cl + 2 e⁻", "note": "The methods disagree on the spin of RuCl3Br: the quintet is lower in r²SCAN-D4, by up to 0.02 eV. The relaxed RuCl3Br is taken as the singlet in every method. The quintet of RuCl2Br⁺ lies too close to its triplet to be sure of its spin.", "ωB97M-V": 11.96, "PBE0-D3(BJ)": 11.78, "r²SCAN-D4": 11.72, "B2GP-PLYP-D3(BJ)": 11.78, "CCSD(T)": 11.76}, {"member": "e⁻ + RuCl2Br2 → RuClBr2⁺ + Cl + 2 e⁻", "note": "The quintet of RuClBr2⁺ lies too close to its triplet to be sure of its spin.", "ωB97M-V": 11.84, "PBE0-D3(BJ)": 11.65, "r²SCAN-D4": 11.59, "B2GP-PLYP-D3(BJ)": 11.67, "CCSD(T)": 11.64}, {"member": "e⁻ + RuClBr3 → RuBr3⁺ + Cl + 2 e⁻", "note": "The methods disagree on the spin of RuBr3⁺: the quintet is lower in PBE0-D3(BJ), by up to 0.02 eV. The relaxed RuBr3⁺ is taken as the triplet in every method.", "ωB97M-V": 11.76, "PBE0-D3(BJ)": 11.58, "r²SCAN-D4": 11.55, "B2GP-PLYP-D3(BJ)": 11.65, "CCSD(T)": 11.6}], "agreement": {"margin": 0.05, "all methods": {"on_each_member's_sign": {"agree": 4, "disagree": 0}, "on_each_pair's_order": {"agree": 5, "disagree": 0, "too_close_to_tell": 1}}, "PBE0-D3(BJ) against ωB97M-V": {"on_each_member's_sign": {"agree": 4, "disagree": 0}, "on_each_pair's_order": {"agree": 6, "disagree": 0}, "mean_difference": -0.18, "mean_absolute_difference_as_percent_of_the_mean_size": 1.5, "mean_absolute_difference_in_changes_between_members_as_percent_of_their_mean_size": 5.4}, "r²SCAN-D4 against ωB97M-V": {"on_each_member's_sign": {"agree": 4, "disagree": 0}, "on_each_pair's_order": {"agree": 5, "disagree": 0, "too_close_to_tell": 1}, "mean_difference": -0.232, "mean_absolute_difference_as_percent_of_the_mean_size": 2.0, "mean_absolute_difference_in_changes_between_members_as_percent_of_their_mean_size": 11.7}, "B2GP-PLYP-D3(BJ) against ωB97M-V": {"on_each_member's_sign": {"agree": 4, "disagree": 0}, "on_each_pair's_order": {"agree": 5, "disagree": 0, "too_close_to_tell": 1}, "mean_difference": -0.16, "mean_absolute_difference_as_percent_of_the_mean_size": 1.3, "mean_absolute_difference_in_changes_between_members_as_percent_of_their_mean_size": 19.8}, "CCSD(T) against ωB97M-V": {"on_each_member's_sign": {"agree": 4, "disagree": 0}, "on_each_pair's_order": {"agree": 5, "disagree": 0, "too_close_to_tell": 1}, "mean_difference": -0.185, "mean_absolute_difference_as_percent_of_the_mean_size": 1.6, "mean_absolute_difference_in_changes_between_members_as_percent_of_their_mean_size": 12.6}}}, {"quantity": "the threshold at 0 K of dissociative attachment, with the electron on what remains, in eV", "methods_and_checks": ["A threshold is the least energy that an electron has to bring for the parts at rest, with no barrier or resonance calculated, and a negative one means that the step gives out energy. Single points in PySCF, in a triple-zeta basis with diffuse functions (quadruple zeta for CCSD(T)), on ωB97X-D3(BJ) structures, with a shared spin–orbit shift and, unless the value is vertical, zero-point energy. A member may never have been made. Each ion has the lowest form that any start reached. Other isomers weren't searched for, and may lie lower. Thresholds of attachment aren't checked against measurements."], "members": [{"member": "e⁻ + RuCl4 → RuCl3⁻ + Cl", "note": "The methods disagree on the spin of RuCl4: the quintet is lower in r²SCAN-D4, by up to 0.03 eV. The relaxed RuCl4 is taken as the singlet in every method. CCSD(T) is unsure, since its triples move it by 0.84 eV for this value.", "ωB97M-V": -1.47, "PBE0-D3(BJ)": -1.15, "r²SCAN-D4": -0.76, "B2GP-PLYP-D3(BJ)": -1.04, "CCSD(T)": -1.42}, {"member": "e⁻ + RuCl3Br → RuCl2Br⁻ + Cl", "note": "The methods disagree on the spin of RuCl3Br: the quintet is lower in r²SCAN-D4, by up to 0.02 eV. The relaxed RuCl3Br is taken as the singlet in every method. CCSD(T) is unsure, since its triples move it by 0.85 eV for this value.", "ωB97M-V": -1.48, "PBE0-D3(BJ)": -1.14, "r²SCAN-D4": -0.76, "B2GP-PLYP-D3(BJ)": -0.98, "CCSD(T)": -1.4}, {"member": "e⁻ + RuCl2Br2 → RuClBr2⁻ + Cl", "note": "CCSD(T) is unsure, since its triples move it by 0.87 eV for this value.", "ωB97M-V": -1.48, "PBE0-D3(BJ)": -1.14, "r²SCAN-D4": -0.75, "B2GP-PLYP-D3(BJ)": -0.91, "CCSD(T)": -1.38}, {"member": "e⁻ + RuClBr3 → RuBr3⁻ + Cl", "note": "CCSD(T) is unsure, since its triples move it by 0.87 eV for this value.", "ωB97M-V": -1.49, "PBE0-D3(BJ)": -1.13, "r²SCAN-D4": -0.74, "B2GP-PLYP-D3(BJ)": -0.84, "CCSD(T)": -1.35}], "agreement": {"margin": 0.05, "all methods": {"on_each_member's_sign": {"agree": 4, "disagree": 0}, "on_each_pair's_order": {"agree": 0, "disagree": 0, "too_close_to_tell": 6}}, "PBE0-D3(BJ) against ωB97M-V": {"on_each_member's_sign": {"agree": 4, "disagree": 0}, "on_each_pair's_order": {"agree": 0, "disagree": 0, "too_close_to_tell": 6}, "mean_difference": 0.34, "mean_absolute_difference_as_percent_of_the_mean_size": 23.0, "mean_absolute_difference_in_changes_between_members_as_percent_of_their_mean_size": null}, "r²SCAN-D4 against ωB97M-V": {"on_each_member's_sign": {"agree": 4, "disagree": 0}, "on_each_pair's_order": {"agree": 0, "disagree": 0, "too_close_to_tell": 6}, "mean_difference": 0.728, "mean_absolute_difference_as_percent_of_the_mean_size": 49.2, "mean_absolute_difference_in_changes_between_members_as_percent_of_their_mean_size": null}, "B2GP-PLYP-D3(BJ) against ωB97M-V": {"on_each_member's_sign": {"agree": 4, "disagree": 0}, "on_each_pair's_order": {"agree": 0, "disagree": 0, "too_close_to_tell": 6}, "mean_difference": 0.537, "mean_absolute_difference_as_percent_of_the_mean_size": 36.3, "mean_absolute_difference_in_changes_between_members_as_percent_of_their_mean_size": null}, "CCSD(T) against ωB97M-V": {"on_each_member's_sign": {"agree": 4, "disagree": 0}, "on_each_pair's_order": {"agree": 0, "disagree": 0, "too_close_to_tell": 6}, "mean_difference": 0.0925, "mean_absolute_difference_as_percent_of_the_mean_size": 6.3, "mean_absolute_difference_in_changes_between_members_as_percent_of_their_mean_size": null}}}]}